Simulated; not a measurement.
{"formula": "NaSrTmCl6", "space_group": "P-31c", "property": "orbital make-up of the electronic states", "method": {"name": "r²SCAN+rVV10, with Löwdin's projections of the states", "program": "our DFT code", "known_error": "In our tests on 61 crystals, our DFT code and VASP agreed within 0.05 eV on a centre and 1 point on a share nine times in ten, but another choice of orbitals often changes a share by 10 to 60% of itself, and typically moves a centre by 0.1 eV, or by 0.3 for an early metal's d and 0.7 for a metal's p."}, "notes": ["Our DFT code projects the states on free atoms' orbitals, made orthogonal by Löwdin's method, and our own script averages over energy, so counts and shares are approximate.", "A shell's centre is the mean energy of the middle 80% of its filled states, over all its element's atoms, and its marks are the means around their 10% and 90% points. Its count includes its share of the bonds, so a formally empty shell has one too.", "Energies are from the valence-band top, and states are counted down to −17 eV. A shell may have gaps between its marks, so its centre is a mean and needn't be a level. Weight in a distant band can pull a mark far out, and the centre too.", "The shares of the highest filled and the lowest empty state are means over any states that are degenerate with them. Those within 0.3 eV can differ, since a flatter band nearby can outweigh that state.", "The rest of the states lies in shells that aren't named, such as most elements' outer s, or in no orbital, as between the atoms. Most metals' empty p shells aren't projected on, so their neighbours' counts and shares take in part of that weight.", "The empty d shell of Sr is projected on for the shares, and not for the counts.", "The d shells of Sr and Tm are wide enough to take in part of the neighbours' states, so their weight in the filled states can be too high.", "The remaining notes are on the crystal's structure and ground state.", "Tm is calculated as trivalent, with its 4f electrons held in the core, so their moment and levels are left out. Its PAW file is pslibrary's, regenerated with an added f projector that was set by agreement with VASP.", "Tm's empty 4f level may really lie below the conduction band, and narrow the gap.", "The gap in r²SCAN+rVV10 is usually too narrow, unless a real 4f level lies inside it."], "values": {"filled_shells": {"Tm 5d": {"electrons_per_atom": 1.7, "centre_eV": null, "lower_mark_eV": null, "upper_mark_eV": -1.2}, "Cl 3p": {"electrons_per_atom": 5.6, "centre_eV": -1.25, "lower_mark_eV": -2.2, "upper_mark_eV": -0.4}}, "shares_within_0.3_eV_of_the_valence_band_top_percent": {"Cl 3p": 98, "Sr 4d": 1}, "shares_within_0.3_eV_of_the_conduction_band_bottom_percent": {"Tm 5d": 64, "Sr 4d": 15, "Cl 3p": 9, "the rest": 12}, "shares_of_the_highest_filled_state_percent": {"Cl 3p": 99, "the rest": 1}, "shares_of_the_lowest_empty_state_percent": {"Tm 5d": 59, "Sr 4d": 20, "Cl 3p": 8, "the rest": 13}}, "structure": {"cell": {"a": 7.047, "c": 11.695}, "sites": [["Na", "2b", 0, 0, 0], ["Sr", "2c", "1/3", "2/3", 0.25], ["Tm", "2d", "2/3", "1/3", 0.25], ["Cl", "12i", 0.0315, 0.3599, 0.625]], "relaxed_in": "r²SCAN+rVV10", "starting_structure": "a calculated one from the Alexandria database"}, "ground_state": {"method": "r²SCAN+rVV10", "program": "our DFT code", "energy_above_hull_meV_per_atom": 29, "magnetic_order_without_4f_moments": "none"}, "notes_on_the_results": {"notes": ["Part of Tm 5d lies far down, among the s bands, which pull its lower mark down to −13.4 eV, and can pull its centre too, which comes out at −3.62 eV, so neither is given as a value."]}, "run_times": {"this_property": ["Our DFT code, r²SCAN+rVV10 single point with density of states, 2 runs (18 atoms, 48 k-points, 405-point k-mesh for the density of states): 28 to 46 s each on 16 vCPUs (Intel Xeon).", "Of these, the runs added for the analysis of the shells (methods run: r²SCAN+rVV10) used 12 vCPU-minutes.", "Of these, the runs added for the analysis of the band edges (methods run: r²SCAN+rVV10) used 7.5 vCPU-minutes.", "A calculation may also rest on runs that weren't added for it."]}}